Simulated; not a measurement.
{"formula": "Ba2US6", "space_group": "P4_2/nmc", "property": "lattice thermal conductivity", "of": {"temperature_K": 300}, "method": {"name": "the phonons' Boltzmann equation by relaxation times, with three-phonon and isotope scattering but none by spins, and wave-like tunnelling between branches, on forces from r²SCAN+rVV10", "program": "The DFT code and phono3py 4.13, with our own scripts for the force constants", "known_error": "In our tests near 300 K, some in PBEsol, crystals that were too anharmonic for this method or had imaginary modes came out at 0.3 to 4 times the measured value."}, "notes": ["The forces are those of the ferromagnetic state that was calculated, at 0 K. Heat that the spins carry is left out, and so is their scattering of phonons. That scattering would lower the lattice's part, above all where the spins are disordered. In our test at 300 K, MnF₂, MnO and MnTe, and NiO and Fe₂O₃ with a U, came out at 0.7 to 1.4 times their measured conductivities, but Cr₂O₃ at 3.4 times.", "An element's sites are numbered in the order in which the structure lists them.", "The vibrations are calculated without spin–orbit coupling, which can shift them with such heavy atoms.", "The remaining notes are on the crystal's structure and ground state.", "A partly filled 5f shell has several states in r²SCAN, and a calculation can end in one that is up to 0.1 eV per atom above the lowest, with another gap and another ranking of the magnetic orders.", "The ground state's moments on uranium are the spins alone, without the orbital moments that spin–orbit coupling brings. The real moments on uranium, and their order, may be quite different, or they may vanish.", "r²SCAN puts the filled 5f levels of uranium too high and the empty ones too low, so the real gap may be much wider than r²SCAN's.", "With spin–orbit coupling a gap in r²SCAN+rVV10 is usually too narrow, so it needn't be nearer the real one than the gap without.", "r²SCAN+rVV10 can choose the wrong magnetic order, or give one to a crystal that really has none."], "caution": "Some of these results are doubtful; see the notes after them.", "structure": {"origin_choice": 2, "cell": {"a": 5.444, "c": 15.74}, "sites": [["Ba", "4c", 0.75, 0.25, 0.116], ["U", "2a", 0.75, 0.25, 0.75], ["S", "4d", 0.25, 0.25, 0.2274], ["S", "8g", 0.25, 0.559, 0.4166]], "relaxed_in": "r²SCAN+rVV10", "starting_structure": "a measured one from the Crystallography Open Database"}, "values": {"conductivity_W_per_m_K": null}, "ground_state": {"method": "r²SCAN+rVV10", "program": "dft", "energy_above_hull_meV_per_atom": 0, "magnetic_order": "ferromagnetic", "kind_of_order_is_decided_in_this_method": false}, "notes_on_the_results": {"notes": ["The conductivity isn't settled, since the fitted force constants give imaginary phonons, among them one of 2i cm⁻¹ at Z (in the Brillouin zone of P4_2/nmc), moving the atoms mostly perpendicular to c, with 36% of its kinetic energy on U, 36% on Ba and 28% on S (20% on S2), which may be the fit's error or a real instability.", "With the imaginary modes simply left out, phono3py gives 1.8 W/(m K) at 300 K, as a mean over directions, with principal values from 0.82 to 2.3. That is by relaxation times and tunnelling, and without four-phonon scattering. It may be far off, and counts as no value. In our test in DFT, five real crystals with modes of up to 110i cm⁻¹ came out at 0.3 to 1.9 times their measured conductivities.", "Its harmonic spectrum, by frozen waves, isn't settled, since shifts of the atoms by about 0.003 Å changed the energy or the moments by more than harmonic forces allow. So its stability isn't known, and the same may have spoilt the numbers here.", "The remaining notes are on the crystal's structure and ground state.", "The magnetic order is undecided, since the lowest states are too close to rank with confidence.", "A distortion to a lower symmetry strains the crystal by up to 0.5% and shifts atoms by up to 0.02 Å, which is averaged out in the structure that is given."]}, "run_times": {"this_property": ["Drawing of randomly displaced supercells: 2 s on 4 vCPUs (AMD EPYC).", "r²SCAN+rVV10 single point, 70 runs (spin-polarised): from 80 s (54 atoms, 16 k-points) to 17 min (90 atoms, 20 k-points) on 16 vCPUs (AMD EPYC), summing to 6.9 h.", "PBEsol+U single point, 6 runs (18 atoms, spin-polarised): from 21 s (12 k-points, light settings) to 2.1 min (18 k-points) on 4 vCPUs (AMD EPYC), summing to 5.3 min.", "PBEsol+U single point (18 atoms, 18 k-points, spin-polarised): 70 s on 16 vCPUs (AMD EPYC).", "PBEsol+U search for the lowest filling of the orbitals, 3 runs (18 atoms, 9 k-points, spin-polarised, light settings): 29 s to 7.3 min each on 4 vCPUs (AMD EPYC), summing to 11 min.", "PBEsol+U relaxation, 2 runs (18 atoms, 18 k-points, spin-polarised): 2.0 min (4 steps) and 6.2 min (9 steps) on 4 vCPUs (AMD EPYC).", "PBEsol+U relaxation (18 atoms, 100 k-points, spin-polarised, 2 steps): 90 s on 16 vCPUs (AMD EPYC).", "PBEsol+U single point with band energies, 5 runs (18 atoms, 100 k-points, spin-polarised): from 33 s (bands at 17 k-points) to 57 s (bands at 45 k-points) on 16 vCPUs (AMD EPYC), summing to 3.9 min.", "PBEsol+U DFPT permittivity and Born charges with their ground state (18 atoms, 50 k-points, 144-point k-mesh for the field's response in a reduced basis, spin-polarised): 7.8 min on 16 vCPUs (AMD EPYC).", "phono3py, harmonic phonons, after a fit of force constants to given forces (18 atoms, 363 q-points): 59 s on 16 vCPUs (AMD EPYC).", "phono3py, phonon Boltzmann transport by relaxation times with three-phonon scattering, after a fit of force constants to given forces (18 atoms, 363 q-points): 2.3 min on 16 vCPUs (AMD EPYC).", "Together these used 116 vCPU-hours."]}}